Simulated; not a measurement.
{"formula": "Ca4PrO(BO3)3", "space_group": "Cm", "property": "dielectric response", "method": {"name": "r²SCAN perturbation theory, at 0 K", "program": "our DFT code", "known_error": "In our tests against measurements, in r²SCAN, electronic permittivities of main-group and closed-shell compounds were typically 4% too high (65 crystals); in oxides with 4f in the core, three electronic ones were within 7%."}, "notes": ["The indices and the reflectance, at normal incidence, hold well below the gap and above the vibrations, and the polarisability is by Clausius and Mossotti's relation. A single permittivity is a mean over directions, and the single index and the reflectance follow from the mean electronic permittivity. The principal indices are listed lowest first, and the birefringence is their spread.", "Tensors have x along a and y in the plane of a and b, and a Born tensor is that of the atom at its site's listed position, with a row for each direction of the field. An element's sites are numbered in the structure's order.", "The listed frequencies are harmonic, at Γ and transverse, with each degenerate set given once, and a negative one is imaginary. Stability away from Γ wasn't calculated.", "The remaining notes are on the crystal's structure and ground state.", "Pr is calculated as trivalent, with its 4f electrons held in the core, so their moment and levels are left out. Its PAW file is pslibrary's, regenerated with an added f projector that was set by agreement with VASP.", "Pr's filled 4f level can really lie above the anions' bands, and narrow the gap greatly.", "The gap in r²SCAN is usually too narrow, unless a real 4f level lies inside it."], "caution": "Some of these results are doubtful; see the notes after them.", "structure": {"cell": {"a": 8.139, "b": 16.001, "c": 3.617, "beta": 101.4}, "sites": [["Ca", "4b", 0, 0.1139, 0], ["Ca", "4b", 0.1275, 0.3184, 0.336], ["Pr", "2a", 0.3548, 0, 0.6662], ["B", "2a", 0.7399, 0, 0.3753], ["B", "4b", 0.3122, 0.1953, 0.7572], ["O", "2a", 0.1744, 0, 0.0841], ["O", "2a", 0.5671, 0, 0.277], ["O", "4b", 0.1587, 0.8308, 0.5583], ["O", "4b", 0.325, 0.4251, 0.4242], ["O", "4b", 0.3237, 0.27, 0.9473], ["O", "4b", 0.4537, 0.1467, 0.7606]], "relaxed_in": "r²SCAN", "starting_structure": "a measured one from the Crystallography Open Database"}, "values": {"static_permittivity": null, "electronic_permittivity": 3.05, "ionic_permittivity": null, "refractive_index": 1.75, "principal_refractive_indices": [1.727, 1.752, 1.76], "birefringence": 0.033, "reflectance_below_the_gap": 0.074, "electronic_polarisability_Å3_per_formula_unit": 22.4, "static_permittivity_tensor": null, "electronic_permittivity_tensor": [[3.07, 0, 0.05], [0, 3.07, 0], [0.05, 0, 3.01]], "born_charges_e": [{"site": "Ca1", "mean": 2.43, "tensor": [[2.54, -0.19, 0.06], [-0.15, 2.35, -0.02], [0.07, -0.06, 2.41]]}, {"site": "Ca2", "mean": 2.39, "tensor": [[2.37, -0.12, 0.01], [-0.11, 2.4, -0.08], [0.01, -0.05, 2.39]]}, {"site": "Pr", "mean": 3.83, "tensor": [[3.44, 0, -0.29], [0, 3.63, 0], [-0.24, 0, 4.42]]}, {"site": "B1", "mean": 2.1, "tensor": [[2.95, 0, 0.66], [0, 2.81, 0], [0.57, 0, 0.53]]}, {"site": "B2", "mean": 1.92, "tensor": [[2.27, -0.36, 0.53], [-0.45, 2.24, 0.83], [0.53, 0.81, 1.26]]}, {"site": "O1", "mean": -2.39, "tensor": [[-2.4, 0, 0.11], [0, -1.92, 0], [0.09, 0, -2.86]]}, {"site": "O2", "mean": -2.06, "tensor": [[-2.96, 0, -0.26], [0, -1.44, 0], [-0.22, 0, -1.78]]}, {"site": "O3", "mean": -1.85, "tensor": [[-2.0, 0.22, -0.46], [0.21, -1.77, 0.16], [-0.44, 0.16, -1.77]]}, {"site": "O4", "mean": -1.88, "tensor": [[-1.99, 0.43, -0.16], [0.38, -2.3, 0.12], [-0.15, 0.09, -1.36]]}, {"site": "O5", "mean": -1.87, "tensor": [[-1.61, 0.03, -0.07], [0.05, -2.35, -0.51], [-0.06, -0.51, -1.66]]}, {"site": "O6", "mean": -1.88, "tensor": [[-2.1, 0.24, -0.02], [0.28, -2.1, -0.19], [-0.05, -0.13, -1.43]]}], "infrared_active_frequencies_cm-1": [-22, 100, 102, 110, 118, 130, 138, 150, 165, 174, 196, 205, 224, 231, 238, 244, 247, 250, 266, 268, 276, 289, 293, 293, 294, 294, 309, 314, 326, 328, 391, 402, 463, 588, 594, 595, 607, 612, 626, 737, 750, 752, 932, 933, 943, 1224, 1250, 1259, 1280, 1300, 1344], "permittivity_that_each_adds": null, "other_optical_frequencies_cm-1": [], "highest_polar_longitudinal_frequency_cm-1": 1357}, "ground_state": {"method": "r²SCAN", "program": "our DFT code", "energy_above_hull_meV_per_atom": 0, "magnetic_order_without_4f_moments": "none"}, "notes_on_the_results": {"notes": ["The static permittivity is too unsure to count as a result. A polar vibration, at 22i cm⁻¹, is too near zero to tell whether the crystal would distort, since for such a vibration a real frequency under 26 cm⁻¹ can't be told from an imaginary one. From the electrons and the real vibrations alone, the static permittivity would be 13.8 along b, and from 8.58 to 10.4 in the plane of a and c, with a mean of 10.9. That leaves out a polar vibration that came out imaginary or at zero, so a real crystal's value may be far higher for a field along that vibration's dipole.", "The lowest optical vibration's kinetic energy is 52% O, 24% Ca and 24% Pr, and the highest one's 71% B and 29% O.", "By site, the lowest vibration's kinetic energy is 24% Pr, 20% O3, 16% Ca2 and 15% O5."]}, "run_times": {"this_property": ["Our DFT code, r²SCAN DFPT Γ-point phonons, permittivity and Born charges with their ground state (18 atoms, 48 k-points): 6.5 min on 16 vCPUs (AMD EPYC)."]}}